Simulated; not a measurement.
{"formula": "La2MnRh3Ge4", "space_group": "P-4m2", "property": "vacancy", "of": {"defect": "Rh vacancy", "site": ["Rh", "1c", 0.5, 0.5, 0.5], "charge": 0}, "method": {"name": "r²SCAN supercell, relaxed in a fixed cell", "program": "dft", "known_error": "In 25 pure metals the vacancy's energy was 0.3 eV from the measured one on average and up to 1.1 eV off; no alloy or metallic compound was checked, and of magnetic compounds only two oxides, whose O vacancies were 0.3 and 0.9 eV too high."}, "notes": ["It is in an antiferromagnetic supercell of 60 atoms that repeats every 9.3 Å.", "In the compound the chemical potential of Rh is at most its element's, and wherever it is lower, the vacancy costs less by as much.", "An element's sites are numbered in the order in which the structure lists them.", "The remaining notes are on the crystal's structure and ground state.", "r²SCAN can give a metal moments that are too large, or that the real one lacks, and can choose the wrong order."], "caution": "The crystal's structure or ground state is in some doubt; see the notes after the results.", "values": {"formation_energy_with_its_atom_put_in_its_element_eV": 1.76, "the_same_with_no_atom_moved_eV": 2.2, "element_as": "fcc Rh (space group Fm-3m)", "change_of_net_moment_muB": 0.0}, "structure": {"cell": {"a": 4.182, "c": 10.756}, "sites": [["La", "2g", 0, 0.5, 0.252], ["Mn", "1a", 0, 0, 0], ["Rh", "1b", 0.5, 0.5, 0], ["Rh", "1c", 0.5, 0.5, 0.5], ["Rh", "1d", 0, 0, 0.5], ["Ge", "2g", 0, 0.5, 0.621], ["Ge", "2g", 0, 0.5, 0.87]], "relaxed_in": "r²SCAN", "starting_structure": "a guess, made by putting other elements into another crystal's structure, and relaxing or resizing it with learned potentials"}, "ground_state": {"method": "r²SCAN", "program": "dft", "energy_above_hull_meV_per_atom": 4, "magnetic_order": "antiferromagnetic"}, "notes_on_the_results": {"notes": ["Of the sites that DFT relaxed, the cheapest is Rh2.", "Relaxing moves the nearest atoms: 4 Ge by 0.23 Å inwards on average.", "A learned potential (PET-OMat) gave DFT its first guesses, and found no other low minimum by pushing the atoms around this vacancy. Also relaxed: Rh3, 0.12 eV higher (its largest move is Ge's 0.23 Å); Rh1, 0.32 eV higher (its largest move is Rh's 0.05 Å). Part of that comparison is only on the relaxation's coarser k-points.", "The remaining notes are on the crystal's structure and ground state.", "In its magnetic order, a distortion shifts atoms by up to 0.01 Å, which is averaged out in the structure that is given."]}, "run_times": {"this_property": ["The learned potential PET-OMat, relaxations of a supercell with a vacancy (59 atoms, 3 defect positions): 48 s on 16 vCPUs (AMD EPYC).", "r²SCAN relaxation in a fixed cell, 4 runs (18 k-points, spin-polarised): from 3.5 min (59 atoms, 6 steps) to 5.2 min (60 atoms, 4 steps) on 16 vCPUs (Intel Xeon), summing to 16 min.", "r²SCAN single point, 4 runs (spin-polarised): from 3.1 min (59 atoms, 18 k-points) to 11 min (20 atoms, 432 k-points) on 16 vCPUs (Intel Xeon), summing to 21 min.", "r²SCAN single point (20 atoms, 54 k-points, spin-polarised): 3.5 min on 4 vCPUs (Intel Xeon).", "r²SCAN single point, 2 runs (59 atoms, 144 k-points, spin-polarised): 4.5 to 12 min each on 32 vCPUs.", "Together these used 19 vCPU-hours.", "Its runs, timed or not, include those on the perfect crystal, but not any shared ones behind its element's energy."]}}